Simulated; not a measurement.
{"formula": "Ir(HF2)F4", "space_group": "C2/m", "property": "band gap", "method": {"name": "HSE06, without phonons or spin–orbit coupling", "program": "dft", "known_error": "In our one test on a magnet of a 4d or 5d metal HSE06's gap was about 2 eV wider than the measured one, and in 44 magnetic insulators of 3d metals it missed by 0.7 eV on average."}, "notes": ["Whether the gap is direct is judged in the zone of the magnetic cell, which is twice as large as the crystal's primitive cell and folds its bands.", "Spin–orbit coupling, which is left out, may change this gap.", "The remaining notes are on the crystal's structure and ground state.", "The magnetic orders were compared without spin–orbit coupling, which is strong on Ir, and can change which is lowest.", "r²SCAN+rVV10 can choose the wrong magnetic order, or give one to a crystal that really has none."], "caution": "The crystal's structure or ground state is in some doubt; see the notes after the results.", "structure": {"cell": {"a": 4.995, "b": 8.357, "c": 5.288, "beta": 118.26}, "sites": [["Ir", "2a", 0, 0, 0], ["H", "2c", 0, 0, 0.5], ["F", "4i", 0.1752, 0, 0.7385], ["F", "8j", 0.235, 0.34, 0.7735]], "relaxed_in": "r²SCAN+rVV10", "starting_structure": "a calculated one from the Alexandria database"}, "values": {"band_gap_eV": 1.88, "gap_type": "indirect", "least_direct_gap_eV": 1.94, "band_gap_with_spin_orbit_eV": null}, "ground_state": {"method": "r²SCAN+rVV10", "program": "dft", "energy_above_hull_meV_per_atom": 29, "band_gap_eV": 0.47, "band_gap_with_spin_orbit_eV": 0.49, "magnetic_order": "antiferromagnetic"}, "notes_on_the_results": {"notes": ["HSE06 with spin–orbit coupling isn't set up here for magnets. The change that the coupling makes in r²SCAN+rVV10 would leave a gap of 1.91 eV, but what it does to this partly filled shell there needn't hold in HSE06.", "The remaining notes are on the crystal's structure and ground state.", "By the formula's charges, its Ir has four 5d electrons, and in an octahedron spin–orbit coupling usually leaves such an ion with no moment (J = 0). So the real crystal may well have no moments on Ir, and no order of them. In our tests K₂OsBr₆ and Ba₂YIrO₆ kept their moments even with the coupling, though both are really non-magnetic (Warzanowski et al., doi:10.1103/PhysRevB.108.125120, 2023; and Hammerath et al., arXiv:1707.06027, 2017)."]}, "run_times": {"this_property": ["HSE06 single point with band energies (16 atoms, 50 k-points, bands at 6 k-points, spin-polarised): 44 s on 16 vCPUs (Intel Xeon)."]}}